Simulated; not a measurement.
{"formula": "SrHfTe3", "space_group": "C2/m", "property": "relaxed structure and formation energy", "method": {"name": "r²SCAN+rVV10", "program": "dft"}, "notes": ["A learned potential took the relaxation's first steps, and DFT finished it. No distortion of lower symmetry was looked for, except any that an order of spins or orbitals brings, so the crystal may be unstable against one.", "The values with spin–orbit coupling rest on a further run, with no atom moved. All the others leave it out.", "The hull is built from a list of measured and predicted phases of these elements, in the same method. Most of those were relaxed by a learned potential and then loosely by DFT, which in a few left the potential's cell as it was.", "In our tests the cohesive energies of 22 transition metals missed by 0.4 eV per atom on average, and a compound carries its elements' errors in proportion.", "A label such as Sr1 counts that element's sites, in the structure's order.", "The formation energy is relative to fcc Sr (ferromagnetic in r²SCAN+rVV10, unlike the real metal; the moments lower that metal by about 8 meV per Sr atom), hcp Hf and trigonal Te.", "Without spin–orbit coupling, a narrow gap in r²SCAN+rVV10 of a compound of Sb, Te, Hg or Tl can be too wide as well as too narrow.", "With spin–orbit coupling a gap in r²SCAN+rVV10 is usually too narrow, so it needn't be nearer the real one than the gap without."], "values": {"formation_energy_eV_per_atom": -1.307, "energy_above_hull_meV_per_atom": 97, "cohesive_energy_eV_per_atom": 4.54, "band_gap_eV": 0.98, "gap_is_direct": false, "least_direct_gap_eV": 1.45, "density_g_per_cm3": 5.92, "volume_Å3_per_atom": 36.38, "magnetic_order": "none", "formation_energy_with_spin_orbit_eV_per_atom": -1.3, "band_gap_with_spin_orbit_eV": 0.71, "least_direct_gap_with_spin_orbit_eV": 1.24, "dimensions_of_bonding": 3, "is_polar": false, "nearest_neighbours_Å": {"Hf–Te": 2.91, "Sr–Te": 3.23}, "neighbours": {"Sr1": "6 Te (2 at 3.23 and 4 at 3.27 Å) [SrTe₆ octahedron, angles 85 to 95°]", "Sr2": "6 Te (2 at 3.24 and 4 at 3.29 Å) [SrTe₆ octahedron, angles 79 to 101°]", "Hf": "6 Te at 2.91 Å [HfTe₆ octahedron, angles 84 to 100°]", "Te1": "2 Hf at 2.91 Å (93° apart) and 2 Sr at 3.23 and 3.24 Å", "Te2": "2 Hf at 2.91 Å (96° apart) and 2 Sr at 3.27 and 3.29 Å"}, "lowest_mixture_of_other_formulas": [{"formula": "HfTe2", "space_group": "P-3m1", "share_of_atoms": 0.6, "formation_energy_eV_per_atom": -0.981, "structure_is_from": "the Materials Project"}, {"formula": "SrTe", "space_group": "Fm-3m", "share_of_atoms": 0.4, "formation_energy_eV_per_atom": -2.04, "structure_is_from": "the Materials Project"}], "energy_above_that_mixture_meV_per_atom": 97}, "structure": {"cell": {"a": 7.534, "b": 12.743, "c": 8.12, "beta": 111.05}, "sites": [["Sr", "2a", 0, 0, 0], ["Sr", "2d", 0, 0.5, 0.5], ["Hf", "4g", 0, 0.3341, 0], ["Te", "4i", 0.2754, 0, 0.7741], ["Te", "8j", 0.2232, 0.3124, 0.7745]], "relaxed_in": "r²SCAN+rVV10", "before_relaxation": {"source": "a calculated one from the Alexandria database", "space_group": "C2/m", "cell": {"a": 7.606, "b": 12.787, "c": 8.309, "beta": 110.94}, "sites": [["Sr", "2a", 0, 0, 0], ["Sr", "2d", 0, 0.5, 0.5], ["Hf", "4g", 0, 0.3344, 0], ["Te", "4i", 0.2794, 0, 0.777], ["Te", "8j", 0.2222, 0.3126, 0.7793]]}}, "notes_on_the_results": {"notes": ["Through its 6 Te, Sr1 shares edges with 2 Sr and 6 Hf, and corners with 2 Sr (Sr–Te–Sr 172°). Through its 6 Te, Sr2 shares edges with 2 Sr and 4 Hf, and corners with 2 Sr (Sr–Te–Sr 172°) and 4 Hf. Through its 6 Te, Hf shares edges with 5 Sr and 3 Hf, and corners with 2 Sr.", "Another structure of this formula, one built by analogy with a form of SrHfS₃, in space group Pnma, lies 22 meV per atom below the crystal. That structure has a formation energy of −1.330 eV per atom and 32.1 Å³ per atom, and is listed with 20 atoms in its primitive cell. On its own mesh of k-points, that structure's gap is 0.7 eV in r²SCAN+rVV10 (a full calculation, which looks between those k-points, may find it up to 1 eV narrower, or closed).", "No moments survive from a start with parallel spins.", "The band gap is indirect, from Γ to the zone-boundary point k = (0, 1, 0). The least direct gap lies at the zone-boundary point k = (0, 1, 0). Here k is in the reciprocal axes of the conventional cell."], "on_the_method": {"known_error": "On compounds with a large volume per atom in our tests, it missed measured formation enthalpies by 0.06 eV per atom and volumes by 1.7% on average. Its competing phases and elements may have used any of our builds. Put on one zero, their energies agreed within 0.13 meV per atom in nine of ten, but about one magnetic run in fifty ended in another state."}}, "run_times": {"relaxation_and_ground_state": ["The learned potential PET-MAD, first guess at the structure, which DFT may not use (10 atoms): 10 s on 4 vCPUs (Intel Xeon).", "r²SCAN+rVV10 single point, 2 runs (10 atoms, 3×3×3 k-mesh): 15 s and 20 s (spin-polarised) on 4 vCPUs (Intel Xeon).", "r²SCAN+rVV10 relaxation, 2 runs (10 atoms): 10 s (3×3×3 k-mesh, 7 steps) and 12 s (5×5×5 k-mesh, 2 steps) on 16 vCPUs (AMD EPYC).", "r²SCAN+rVV10 single point with band energies (10 atoms, 3×3×3 k-mesh, bands at 77 k-points): 12 s on 16 vCPUs (AMD EPYC).", "r²SCAN+rVV10 single point with band energies (10 atoms, 3×3×3 k-mesh, bands at 20 k-points): 23 s on 4 vCPUs (Intel Xeon).", "r²SCAN+rVV10+SOC single point with band energies, 2 runs (10 atoms, 3×3×3 k-mesh): 13 s (with a search for the band edges over many further k-points) and 21 s (bands at 12 k-points) on 16 vCPUs.", "Together these used 23 vCPU-minutes."]}}